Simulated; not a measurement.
{"material": "amorphous Ga₀.₆Si₀.₄O₁.₀₃N₀.₄₄ on GaN", "family": "amorphous insulators on GaN and silicon carbide", "design": {"channel": "GaN", "host": "Ga", "guest": "Si", "share": 0.4, "nitrogen": 0.3}, "what": "one periodic stack of amorphous Ga₀.₆Si₀.₄O₁.₀₃N₀.₄₄ and GaN(0001), with two interfaces", "formula": "Ga153H18N147O62Si22", "method": "Quenched from the melt with the learned potential PET-MAD, and partly relaxed in r²SCAN with the channel's inner planes held. The barriers use this stack's line-up, HSE06 edges for the channel, and dielectric-dependent PBE0 edges for the vibrating glass. The channel is two mirrored halves, whose backs are capped with hydrogen and face each other across a gap.", "check_against_measurements": {"summary": "Barriers for holes were compared with 18 photoemission values from three groups, mostly of simple oxides on GaN. A change of insulator within one group's values was 0.63 eV off, against 1.03 eV for predicting no change, but among the metal oxides alone it was hardly better than predicting no change. Barriers for electrons failed the same check (1.6 eV off, no better than no change), and oxynitrides, the interface's own dipole and the other properties are unchecked.", "properties": {"barrier for holes": {"bar": "missed, with an error in a change of 0.63 eV, where 0.5 was allowed and predicting no change gives 1.03", "least_change_taken_as_resolved": "0.65 eV"}}, "failed": {"barrier for electrons": "an error in a change of 1.63 eV, against a bar of 0.50 and 1.60 for predicting no change"}}, "known_limit": "Against 12 measured cases on GaN and SiC, ten of this method's conduction edges were within about 0.8 eV, as often high as low. MgO's was about 3 eV too low, and that of an oxide of Al and Ti 1.5 eV too high. So a change in the barrier for electrons between insulators was no better than predicting none.", "caveats": ["By our own rule, a cell is partly crystallised if its cations' strongest Bragg peak is over half a perfect crystal's. Glassy ones have 0.15 to 0.4 of it, and some lie between.", "The hybrid's gaps of these glasses can miss those of real films by about 2 eV either way. Silica's is 9.9 eV against a measured 8.9 (Afanas'ev and Stesmans, 2000), and MgO's barriers on GaN are 2.3 eV for holes and 0.1 for electrons, against a measured 1.2 and 2.8 (Supardan and colleagues, 2019)."], "against_photoemission": "This very pair wasn't compared. In the check's Ga₂O₃ on GaN, the insulator's conduction edge over the channel's valence edge is 0.38 eV below one group's measured value, and the barrier for holes is within 0.1 eV of one group's measured value. Nitrogen moves the valence edge, and this design may miss by another amount.", "quench_ps": 14.1, "partly_crystallised": false, "strongest_bragg_peak_of_the_cations": 0.292, "barriers_ev": {"electrons": 1.231, "holes": 0.444}, "r2scan_gap_at_one_k_point_ev": 1.838, "largest_force_left_ev_angstrom": 0.066, "structure_from_learned_potential": {"lattice_angstrom": [[9.567, 5.524, 0.0], [-9.567, 5.524, 0.0], [0.0, 0.0, 48.131]], "sites_fractional": [["Ga", 0.0058, 0.5012, 0.5826], ["Ga", 0.177, 0.8374, 0.5843], ["Ga", 0.0058, 0.0038, 0.5799], ["Ga", 0.1704, 0.3316, 0.5835], ["Ga", 0.3414, 0.6673, 0.5842], ["Ga", 0.3448, 0.1667, 0.5805], ["Ga", 0.5056, 0.5002, 0.5812], ["Ga", 0.6747, 0.8323, 0.584], ["Ga", 0.5077, 0.0013, 0.5848], ["Ga", 0.6805, 0.3356, 0.5812], ["Ga", 0.8412, 0.6677, 0.5815], ["Ga", 0.8313, 0.1608, 0.5831], ["N", 0.1757, 0.6691, 0.5702], ["N", 0.3403, 0.9997, 0.5691], ["N", 0.1771, 0.1703, 0.5695], ["N", 0.3358, 0.4987, 0.5699], ["N", 0.5069, 0.8334, 0.5709], ["N", 0.5108, 0.3363, 0.5696], ["N", 0.6724, 0.6643, 0.5688], ["N", 0.8361, 0.9971, 0.5685], ["N", 0.6689, 0.164, 0.5687], ["N", 0.8437, 0.5046, 0.5683], ["N", 0.0092, 0.8369, 0.5695], ["N", 0.002, 0.3305, 0.5709], ["Ga", 0.1683, 0.6675, 0.5295], ["Ga", 0.3341, 0.9989, 0.5289], ["Ga", 0.1682, 0.1677, 0.5286], ["Ga", 0.3331, 0.5003, 0.5291], ["Ga", 0.5009, 0.8336, 0.5298], ["Ga", 0.5019, 0.3342, 0.5286], ["Ga", 0.6677, 0.667, 0.5286], ["Ga", 0.8326, 0.9991, 0.5286], ["Ga", 0.6663, 0.1652, 0.5288], ["Ga", 0.8349, 0.5009, 0.5283], ["Ga", 0.0017, 0.8335, 0.5289], ["Ga", 0.9997, 0.3327, 0.5295], ["N", 0.0, 0.5, 0.5157], ["N", 0.1667, 0.8333, 0.5157], ["N", 0.0, 0.0, 0.5157], ["N", 0.1667, 0.3333, 0.5157], ["N", 0.3333, 0.6667, 0.5157], ["N", 0.3333, 0.1667, 0.5157], ["N", 0.5, 0.5, 0.5157], ["N", 0.6667, 0.8333, 0.5157], ["N", 0.5, 0.0, 0.5157], ["N", 0.6667, 0.3333, 0.5157], ["N", 0.8333, 0.6667, 0.5157], ["N", 0.8333, 0.1667, 0.5157], ["Ga", 0.0, 0.5, 0.475], ["Ga", 0.1667, 0.8333, 0.475], ["Ga", 0.0, 0.0, 0.475], ["Ga", 0.1667, 0.3333, 0.475], ["Ga", 0.3333, 0.6667, 0.475], ["Ga", 0.3333, 0.1667, 0.475], ["Ga", 0.5, 0.5, 0.475], ["Ga", 0.6667, 0.8333, 0.475], ["Ga", 0.5, 0.0, 0.475], ["Ga", 0.6667, 0.3333, 0.475], ["Ga", 0.8333, 0.6667, 0.475], ["Ga", 0.8333, 0.1667, 0.475], ["N", 0.1667, 0.6667, 0.4617], ["N", 0.3333, 1.0, 0.4617], ["N", 0.1667, 0.1667, 0.4617], ["N", 0.3333, 0.5, 0.4617], ["N", 0.5, 0.8333, 0.4617], ["N", 0.5, 0.3333, 0.4617], ["N", 0.6667, 0.6667, 0.4617], ["N", 0.8333, 1.0, 0.4617], ["N", 0.6667, 0.1667, 0.4617], ["N", 0.8333, 0.5, 0.4617], ["N", 0.0, 0.8333, 0.4617], ["N", 1.0, 0.3333, 0.4617], ["Ga", 0.1667, 0.6667, 0.4211], ["Ga", 0.3333, 1.0, 0.4211], ["Ga", 0.1667, 0.1667, 0.4211], ["Ga", 0.3333, 0.5, 0.4211], ["Ga", 0.5, 0.8333, 0.4211], ["Ga", 0.5, 0.3333, 0.4211], ["Ga", 0.6667, 0.6667, 0.4211], ["Ga", 0.8333, 1.0, 0.4211], ["Ga", 0.6667, 0.1667, 0.4211], ["Ga", 0.8333, 0.5, 0.4211], ["Ga", 0.0, 0.8333, 0.4211], ["Ga", 1.0, 0.3333, 0.4211], ["N", 0.0, 0.5, 0.4078], ["N", 0.1667, 0.8333, 0.4078], ["N", 0.0, 0.0, 0.4078], ["N", 0.1667, 0.3333, 0.4078], ["N", 0.3333, 0.6667, 0.4078], ["N", 0.3333, 0.1667, 0.4078], ["N", 0.5, 0.5, 0.4078], ["N", 0.6667, 0.8333, 0.4078], ["N", 0.5, 0.0, 0.4078], ["N", 0.6667, 0.3333, 0.4078], ["N", 0.8333, 0.6667, 0.4078], ["N", 0.8333, 0.1667, 0.4078], ["Ga", 0.0, 0.5, 0.3671], ["Ga", 0.1667, 0.8333, 0.3671], ["Ga", 0.0, 0.0, 0.3671], ["Ga", 0.1667, 0.3333, 0.3671], ["Ga", 0.3333, 0.6667, 0.3671], ["Ga", 0.3333, 0.1667, 0.3671], ["Ga", 0.5, 0.5, 0.3671], ["Ga", 0.6667, 0.8333, 0.3671], ["Ga", 0.5, 0.0, 0.3671], ["Ga", 0.6667, 0.3333, 0.3671], ["Ga", 0.8333, 0.6667, 0.3671], ["Ga", 0.8333, 0.1667, 0.3671], ["N", 0.1667, 0.6667, 0.3538], ["N", 0.3333, 1.0, 0.3538], ["N", 0.1667, 0.1667, 0.3538], ["N", 0.3333, 0.5, 0.3538], ["N", 0.5, 0.8333, 0.3538], ["N", 0.5, 0.3333, 0.3538], ["N", 0.6667, 0.6667, 0.3538], ["N", 0.8333, 1.0, 0.3538], ["N", 0.6667, 0.1667, 0.3538], ["N", 0.8333, 0.5, 0.3538], ["N", 0.0, 0.8333, 0.3538], ["N", 1.0, 0.3333, 0.3538], ["H", 0.3333, 1.0, 0.3326], ["H", 0.1667, 0.1667, 0.3326], ["H", 0.3333, 0.5, 0.3326], ["H", 0.5, 0.8333, 0.3326], ["H", 0.6667, 0.6667, 0.3326], ["H", 0.6667, 0.1667, 0.3326], ["H", 0.8333, 0.5, 0.3326], ["H", 0.0, 0.8333, 0.3326], ["H", 1.0, 0.3333, 0.3326], ["Ga", 0.9918, 0.4999, 0.9994], ["Ga", 0.1553, 0.8267, 0.9993], ["Ga", 0.9948, 0.0002, 0.0012], ["Ga", 0.1606, 0.3322, 0.0053], ["Ga", 0.3256, 0.6595, 0.9999], ["Ga", 0.3251, 0.1617, 0.9991], ["Ga", 0.489, 0.4936, 0.0012], ["Ga", 0.6609, 0.8286, 0.0001], ["Ga", 0.497, 0.9963, 0.9985], ["Ga", 0.6574, 0.3268, 0.9982], ["Ga", 0.8211, 0.6623, 0.0001], ["Ga", 0.829, 0.1647, 0.0011], ["N", 0.1604, 0.6653, 0.0127], ["N", 0.3266, 0.993, 0.0115], ["N", 0.1633, 0.1639, 0.0144], ["N", 0.3271, 0.4976, 0.0159], ["N", 0.4931, 0.8292, 0.0124], ["N", 0.4927, 0.3262, 0.0125], ["N", 0.6567, 0.6612, 0.0137], ["N", 0.8281, 0.9974, 0.014], ["N", 0.661, 0.163, 0.0131], ["N", 0.8209, 0.4954, 0.0134], ["N", 0.9924, 0.8313, 0.013], ["N", 0.9928, 0.3345, 0.0143], ["Ga", 0.1659, 0.6664, 0.0536], ["Ga", 0.3328, 0.9987, 0.0531], ["Ga", 0.1671, 0.1658, 0.0547], ["Ga", 0.3336, 0.5007, 0.0553], ["Ga", 0.4992, 0.833, 0.0534], ["Ga", 0.4998, 0.3323, 0.0534], ["Ga", 0.6658, 0.6661, 0.0541], ["Ga", 0.8327, 0.9997, 0.0543], ["Ga", 0.6658, 0.1666, 0.0537], ["Ga", 0.8312, 0.499, 0.0536], ["Ga", 0.9992, 0.8329, 0.0539], ["Ga", 0.9983, 0.334, 0.0546], ["N", 0.0, 0.5, 0.0673], ["N", 0.1667, 0.8333, 0.0673], ["N", 0.0, 0.0, 0.0673], ["N", 0.1667, 0.3333, 0.0673], ["N", 0.3333, 0.6667, 0.0673], ["N", 0.3333, 0.1667, 0.0673], ["N", 0.5, 0.5, 0.0673], ["N", 0.6667, 0.8333, 0.0673], ["N", 0.5, 0.0, 0.0673], ["N", 0.6667, 0.3333, 0.0673], ["N", 0.8333, 0.6667, 0.0673], ["N", 0.8333, 0.1667, 0.0673], ["Ga", 0.0, 0.5, 0.1079], ["Ga", 0.1667, 0.8333, 0.1079], ["Ga", 0.0, 0.0, 0.1079], ["Ga", 0.1667, 0.3333, 0.1079], ["Ga", 0.3333, 0.6667, 0.1079], ["Ga", 0.3333, 0.1667, 0.1079], ["Ga", 0.5, 0.5, 0.1079], ["Ga", 0.6667, 0.8333, 0.1079], ["Ga", 0.5, 0.0, 0.1079], ["Ga", 0.6667, 0.3333, 0.1079], ["Ga", 0.8333, 0.6667, 0.1079], ["Ga", 0.8333, 0.1667, 0.1079], ["N", 0.1667, 0.6667, 0.1212], ["N", 0.3333, 1.0, 0.1212], ["N", 0.1667, 0.1667, 0.1212], ["N", 0.3333, 0.5, 0.1212], ["N", 0.5, 0.8333, 0.1212], ["N", 0.5, 0.3333, 0.1212], ["N", 0.6667, 0.6667, 0.1212], ["N", 0.8333, 1.0, 0.1212], ["N", 0.6667, 0.1667, 0.1212], ["N", 0.8333, 0.5, 0.1212], ["N", 0.0, 0.8333, 0.1212], ["N", 1.0, 0.3333, 0.1212], ["Ga", 0.1667, 0.6667, 0.1619], ["Ga", 0.3333, 1.0, 0.1619], ["Ga", 0.1667, 0.1667, 0.1619], ["Ga", 0.3333, 0.5, 0.1619], ["Ga", 0.5, 0.8333, 0.1619], ["Ga", 0.5, 0.3333, 0.1619], ["Ga", 0.6667, 0.6667, 0.1619], ["Ga", 0.8333, 1.0, 0.1619], ["Ga", 0.6667, 0.1667, 0.1619], ["Ga", 0.8333, 0.5, 0.1619], ["Ga", 0.0, 0.8333, 0.1619], ["Ga", 1.0, 0.3333, 0.1619], ["N", 0.0, 0.5, 0.1752], ["N", 0.1667, 0.8333, 0.1752], ["N", 0.0, 0.0, 0.1752], ["N", 0.1667, 0.3333, 0.1752], ["N", 0.3333, 0.6667, 0.1752], ["N", 0.3333, 0.1667, 0.1752], ["N", 0.5, 0.5, 0.1752], ["N", 0.6667, 0.8333, 0.1752], ["N", 0.5, 0.0, 0.1752], ["N", 0.6667, 0.3333, 0.1752], ["N", 0.8333, 0.6667, 0.1752], ["N", 0.8333, 0.1667, 0.1752], ["Ga", 0.0, 0.5, 0.2158], ["Ga", 0.1667, 0.8333, 0.2158], ["Ga", 0.0, 0.0, 0.2158], ["Ga", 0.1667, 0.3333, 0.2158], ["Ga", 0.3333, 0.6667, 0.2158], ["Ga", 0.3333, 0.1667, 0.2158], ["Ga", 0.5, 0.5, 0.2158], ["Ga", 0.6667, 0.8333, 0.2158], ["Ga", 0.5, 0.0, 0.2158], ["Ga", 0.6667, 0.3333, 0.2158], ["Ga", 0.8333, 0.6667, 0.2158], ["Ga", 0.8333, 0.1667, 0.2158], ["N", 0.1667, 0.6667, 0.2291], ["N", 0.3333, 1.0, 0.2291], ["N", 0.1667, 0.1667, 0.2291], ["N", 0.3333, 0.5, 0.2291], ["N", 0.5, 0.8333, 0.2291], ["N", 0.5, 0.3333, 0.2291], ["N", 0.6667, 0.6667, 0.2291], ["N", 0.8333, 1.0, 0.2291], ["N", 0.6667, 0.1667, 0.2291], ["N", 0.8333, 0.5, 0.2291], ["N", 0.0, 0.8333, 0.2291], ["N", 1.0, 0.3333, 0.2291], ["H", 0.3333, 1.0, 0.2503], ["H", 0.1667, 0.1667, 0.2503], ["H", 0.3333, 0.5, 0.2503], ["H", 0.5, 0.8333, 0.2503], ["H", 0.6667, 0.6667, 0.2503], ["H", 0.6667, 0.1667, 0.2503], ["H", 0.8333, 0.5, 0.2503], ["H", 0.0, 0.8333, 0.2503], ["H", 1.0, 0.3333, 0.2503], ["Ga", 0.6983, 0.9777, 0.8725], ["N", 0.6309, 0.6608, 0.8091], ["O", 0.4693, 0.9623, 0.874], ["O", 0.4817, 0.4957, 0.6213], ["Si", 0.263, 0.4958, 0.7974], ["Ga", 0.3587, 0.833, 0.6413], ["O", 0.0269, 0.9474, 0.9096], ["N", 0.3798, 0.7992, 0.6823], ["Ga", 0.262, 0.6146, 0.6982], ["O", 0.9433, 0.6339, 0.9133], ["Ga", 0.0799, 0.8706, 0.8393], ["O", 0.956, 0.5152, 0.8632], ["Ga", 0.5006, 0.4823, 0.8356], ["O", 0.1297, 0.396, 0.8684], ["O", 0.1775, 0.2401, 0.7215], ["O", 0.0347, 0.6896, 0.7565], ["O", 0.6518, 0.4502, 0.8294], ["O", 0.1943, 0.6282, 0.731], ["O", 0.3529, 0.0248, 0.6654], ["N", 0.7221, 0.7345, 0.9094], ["Ga", 0.1635, 0.9675, 0.6478], ["Si", 0.3063, 0.4734, 0.9523], ["Ga", 0.5349, 0.3586, 0.8812], ["Ga", 0.8328, 0.5741, 0.8431], ["Si", 0.0363, 0.5554, 0.7421], ["O", 0.3521, 0.5217, 0.7051], ["O", 0.8056, 0.1053, 0.619], ["N", 0.8498, 0.1709, 0.9609], ["O", 0.1513, 0.3266, 0.9654], ["O", 0.5745, 0.2447, 0.7286], ["O", 0.2971, 0.6056, 0.9636], ["O", 0.5227, 0.0096, 0.9593], ["N", 0.8829, 0.0566, 0.8624], ["N", 0.2366, 0.0058, 0.856], ["O", 0.8682, 0.6806, 0.6201], ["Si", 0.0173, 0.8115, 0.6929], ["O", 0.2645, 0.7207, 0.854], ["O", 0.0952, 0.8016, 0.9589], ["Ga", 0.5666, 0.823, 0.6889], ["O", 0.4164, 0.7138, 0.8978], ["Si", 0.5946, 0.1329, 0.7471], ["O", 0.8256, 0.7362, 0.7682], ["N", 0.3599, 0.6583, 0.6269], ["N", 0.0515, 0.8794, 0.8001], ["N", 0.5953, 0.5134, 0.7165], ["O", 0.952, 0.1417, 0.6626], ["Ga", 0.5888, 0.8934, 0.7472], ["N", 0.4948, 0.0052, 0.6237], ["N", 0.8994, 0.026, 0.7945], ["Si", 0.9777, 0.527, 0.6839], ["O", 0.1225, 0.4896, 0.8134], ["Ga", 0.8936, 0.7763, 0.8934], ["O", 0.4705, 0.9754, 0.734], ["O", 0.3804, 0.1843, 0.6199], ["N", 0.955, 0.5074, 0.9615], ["O", 0.0428, 0.5302, 0.6212], ["O", 0.4179, 0.2744, 0.8472], ["Si", 0.8724, 0.4831, 0.8934], ["O", 0.6428, 0.2895, 0.9588], ["O", 0.8903, 0.7464, 0.7138], ["Si", 0.4604, 0.118, 0.6403], ["N", 0.0644, 0.6984, 0.6775], ["Ga", 0.1556, 0.9798, 0.9395], ["N", 0.558, 0.8068, 0.8525], ["N", 0.4761, 0.4937, 0.8752], ["O", 0.3121, 0.1273, 0.9607], ["Si", 0.0672, 0.1562, 0.6409], ["O", 0.3648, 0.6608, 0.7912], ["Si", 0.4133, 0.7972, 0.8702], ["Ga", 0.8267, 0.3275, 0.9474], ["Ga", 0.331, 0.9234, 0.7025], ["O", 0.2983, 0.4461, 0.9206], ["O", 0.611, 0.1518, 0.7804], ["Ga", 0.6943, 0.5375, 0.7945], ["O", 0.2214, 0.3896, 0.7707], ["N", 0.1949, 0.1488, 0.6594], ["O", 0.2041, 0.2073, 0.8788], ["Ga", 0.9594, 0.148, 0.8295], ["Si", 0.9654, 0.7268, 0.7818], ["N", 0.1329, 0.1452, 0.8242], ["Ga", 0.9418, 0.4324, 0.7984], ["Si", 0.0687, 0.0441, 0.795], ["N", 0.1707, 0.3224, 0.6247], ["O", 0.3368, 0.4514, 0.8208], ["O", 0.3015, 0.9734, 0.9213], ["O", 0.1027, 0.4855, 0.6745], ["Si", 0.2397, 0.2728, 0.7528], ["O", 0.8408, 0.4767, 0.6639], ["N", 0.1875, 0.8369, 0.6244], ["O", 0.4413, 0.4694, 0.9645], ["Si", 0.4793, 0.5098, 0.6929], ["Ga", 0.3547, 0.0263, 0.8854], ["Ga", 0.4673, 0.1329, 0.941], ["O", 0.9313, 0.4847, 0.7154], ["N", 0.6693, 0.7823, 0.622], ["Ga", 0.2778, 0.404, 0.8848], ["Ga", 0.8391, 0.8202, 0.6383], ["Ga", 0.3465, 0.3176, 0.6408], ["O", 0.4857, 0.2062, 0.9028], ["O", 0.0293, 0.2063, 0.9191], ["Ga", 0.518, 0.7481, 0.8137], ["N", 0.8182, 0.6737, 0.9597], ["O", 0.8707, 0.2454, 0.8113], ["Ga", 0.7747, 0.8347, 0.7954], ["Ga", 0.1865, 0.1181, 0.6985], ["O", 0.0217, 0.0468, 0.9624], ["O", 0.7834, 0.2299, 0.664], ["O", 0.9804, 0.4252, 0.7627], ["O", 0.5456, 0.6495, 0.6688], ["Si", 0.954, 0.6479, 0.9487], ["N", 0.1732, 0.9456, 0.7074], ["Si", 0.738, 0.3295, 0.6485], ["N", 0.6272, 0.7939, 0.723], ["O", 0.1606, 0.121, 0.7681], ["Ga", 0.6733, 0.9901, 0.9448], ["O", 0.7298, 0.4723, 0.8812], ["O", 0.4318, 0.3769, 0.6738], ["N", 0.978, 0.876, 0.6642], ["O", 0.5742, 0.2604, 0.6554], ["O", 0.687, 0.9573, 0.6665], ["N", 0.6747, 0.8344, 0.9611], ["O", 0.6263, 0.898, 0.7858], ["Ga", 0.7258, 0.6966, 0.7289], ["Ga", 0.7612, 0.1082, 0.7845], ["N", 0.9155, 0.7542, 0.8567], ["Si", 0.7946, 0.1, 0.6522], ["O", 0.4032, 0.3175, 0.7515], ["Ga", 0.5572, 0.6768, 0.8889], ["Ga", 0.0135, 0.0978, 0.8904], ["Ga", 0.1326, 0.5387, 0.852], ["Si", 0.7319, 0.7437, 0.9439], ["Si", 0.5602, 0.3809, 0.739], ["Si", 0.2504, 0.162, 0.8491], ["Si", 0.0102, 0.1838, 0.9512], ["Ga", 0.0188, 0.6781, 0.6378], ["O", 0.6724, 0.4439, 0.7636], ["O", 0.6929, 0.0085, 0.9084], ["O", 0.0065, 0.0222, 0.6187], ["N", 0.8972, 0.5814, 0.8044], ["O", 0.7255, 0.0948, 0.744], ["O", 0.7534, 0.3466, 0.6157], ["Ga", 0.1718, 0.4903, 0.6375], ["O", 0.8499, 0.3514, 0.91], ["Si", 0.5176, 0.651, 0.6344]]}, "structure_after_r2scan": {"lattice_angstrom": [[9.567, 5.524, 0.0], [-9.567, 5.524, 0.0], [0.0, 0.0, 48.131]], "sites_fractional": [["Ga", 0.0054, 0.5022, 0.5829], ["Ga", 0.1769, 0.8399, 0.5846], ["Ga", 0.0053, 0.0059, 0.5805], ["Ga", 0.1716, 0.3342, 0.5835], ["Ga", 0.3414, 0.6693, 0.5842], ["Ga", 0.3431, 0.1678, 0.5805], ["Ga", 0.506, 0.5013, 0.5818], ["Ga", 0.6737, 0.8336, 0.5839], ["Ga", 0.5079, 0.0043, 0.5847], ["Ga", 0.6822, 0.3366, 0.5818], ["Ga", 0.8403, 0.6694, 0.5821], ["Ga", 0.8307, 0.1614, 0.5829], ["N", 0.1756, 0.6709, 0.5703], ["N", 0.3399, 0.0015, 0.569], ["N", 0.1765, 0.1719, 0.5693], ["N", 0.3372, 0.501, 0.5698], ["N", 0.5065, 0.8357, 0.5708], ["N", 0.5115, 0.3373, 0.5701], ["N", 0.672, 0.6649, 0.5688], ["N", 0.836, 0.9979, 0.5684], ["N", 0.6695, 0.166, 0.5685], ["N", 0.8438, 0.5063, 0.5687], ["N", 0.0087, 0.8388, 0.5699], ["N", 0.0019, 0.3317, 0.5709], ["Ga", 0.1684, 0.6679, 0.5296], ["Ga", 0.334, 0.9991, 0.5289], ["Ga", 0.1679, 0.1678, 0.5286], ["Ga", 0.3334, 0.5006, 0.5291], ["Ga", 0.5009, 0.834, 0.5299], ["Ga", 0.5023, 0.3345, 0.5289], ["Ga", 0.6677, 0.6669, 0.5288], ["Ga", 0.8326, 0.9992, 0.5286], ["Ga", 0.6663, 0.1656, 0.5288], ["Ga", 0.835, 0.5013, 0.5286], ["Ga", 0.0016, 0.8339, 0.5292], ["Ga", 0.9997, 0.3329, 0.5296], ["N", 0.0, 0.5, 0.5157], ["N", 0.1667, 0.8333, 0.5157], ["N", 0.0, 0.0, 0.5157], ["N", 0.1667, 0.3333, 0.5157], ["N", 0.3333, 0.6667, 0.5157], ["N", 0.3333, 0.1667, 0.5157], ["N", 0.5, 0.5, 0.5157], ["N", 0.6667, 0.8333, 0.5157], ["N", 0.5, 0.0, 0.5157], ["N", 0.6667, 0.3333, 0.5157], ["N", 0.8333, 0.6667, 0.5157], ["N", 0.8333, 0.1667, 0.5157], ["Ga", 0.0, 0.5, 0.475], ["Ga", 0.1667, 0.8333, 0.475], ["Ga", 0.0, 0.0, 0.475], ["Ga", 0.1667, 0.3333, 0.475], ["Ga", 0.3333, 0.6667, 0.475], ["Ga", 0.3333, 0.1667, 0.475], ["Ga", 0.5, 0.5, 0.475], ["Ga", 0.6667, 0.8333, 0.475], ["Ga", 0.5, 0.0, 0.475], ["Ga", 0.6667, 0.3333, 0.475], ["Ga", 0.8333, 0.6667, 0.475], ["Ga", 0.8333, 0.1667, 0.475], ["N", 0.1667, 0.6667, 0.4617], ["N", 0.3333, 1.0, 0.4617], ["N", 0.1667, 0.1667, 0.4617], ["N", 0.3333, 0.5, 0.4617], ["N", 0.5, 0.8333, 0.4617], ["N", 0.5, 0.3333, 0.4617], ["N", 0.6667, 0.6667, 0.4617], ["N", 0.8333, 1.0, 0.4617], ["N", 0.6667, 0.1667, 0.4617], ["N", 0.8333, 0.5, 0.4617], ["N", 0.0, 0.8333, 0.4617], ["N", 1.0, 0.3333, 0.4617], ["Ga", 0.1667, 0.6667, 0.4211], ["Ga", 0.3333, 1.0, 0.4211], ["Ga", 0.1667, 0.1667, 0.4211], ["Ga", 0.3333, 0.5, 0.4211], ["Ga", 0.5, 0.8333, 0.4211], ["Ga", 0.5, 0.3333, 0.4211], ["Ga", 0.6667, 0.6667, 0.4211], ["Ga", 0.8333, 1.0, 0.4211], ["Ga", 0.6667, 0.1667, 0.4211], ["Ga", 0.8333, 0.5, 0.4211], ["Ga", 0.0, 0.8333, 0.4211], ["Ga", 1.0, 0.3333, 0.4211], ["N", 0.0, 0.5, 0.4078], ["N", 0.1667, 0.8333, 0.4078], ["N", 0.0, 0.0, 0.4078], ["N", 0.1667, 0.3333, 0.4078], ["N", 0.3333, 0.6667, 0.4078], ["N", 0.3333, 0.1667, 0.4078], ["N", 0.5, 0.5, 0.4078], ["N", 0.6667, 0.8333, 0.4078], ["N", 0.5, 0.0, 0.4078], ["N", 0.6667, 0.3333, 0.4078], ["N", 0.8333, 0.6667, 0.4078], ["N", 0.8333, 0.1667, 0.4078], ["Ga", 0.0, 0.5, 0.3671], ["Ga", 0.1667, 0.8333, 0.3671], ["Ga", 0.0, 0.0, 0.3671], ["Ga", 0.1667, 0.3333, 0.3671], ["Ga", 0.3333, 0.6667, 0.3671], ["Ga", 0.3333, 0.1667, 0.3671], ["Ga", 0.5, 0.5, 0.3671], ["Ga", 0.6667, 0.8333, 0.3671], ["Ga", 0.5, 0.0, 0.3671], ["Ga", 0.6667, 0.3333, 0.3671], ["Ga", 0.8333, 0.6667, 0.3671], ["Ga", 0.8333, 0.1667, 0.3671], ["N", 0.1667, 0.6667, 0.3538], ["N", 0.3333, 1.0, 0.3538], ["N", 0.1667, 0.1667, 0.3538], ["N", 0.3333, 0.5, 0.3538], ["N", 0.5, 0.8333, 0.3538], ["N", 0.5, 0.3333, 0.3538], ["N", 0.6667, 0.6667, 0.3538], ["N", 0.8333, 1.0, 0.3538], ["N", 0.6667, 0.1667, 0.3538], ["N", 0.8333, 0.5, 0.3538], ["N", 0.0, 0.8333, 0.3538], ["N", 1.0, 0.3333, 0.3538], ["H", 0.3333, 1.0, 0.3326], ["H", 0.1667, 0.1667, 0.3326], ["H", 0.3333, 0.5, 0.3326], ["H", 0.5, 0.8333, 0.3326], ["H", 0.6667, 0.6667, 0.3326], ["H", 0.6667, 0.1667, 0.3326], ["H", 0.8333, 0.5, 0.3326], ["H", 0.0, 0.8333, 0.3326], ["H", 1.0, 0.3333, 0.3326], ["Ga", 0.9923, 0.5024, 0.9992], ["Ga", 0.1559, 0.8293, 0.999], ["Ga", 0.9949, 0.0025, 0.0009], ["Ga", 0.1612, 0.3341, 0.005], ["Ga", 0.3261, 0.6615, 0.9999], ["Ga", 0.3254, 0.1636, 0.9989], ["Ga", 0.4894, 0.4951, 0.0013], ["Ga", 0.6612, 0.8305, 1.0], ["Ga", 0.4972, 0.9984, 0.9984], ["Ga", 0.6581, 0.3287, 0.9981], ["Ga", 0.8216, 0.6647, 0.9997], ["Ga", 0.8291, 0.1669, 0.001], ["N", 0.161, 0.6677, 0.0127], ["N", 0.3269, 0.9949, 0.0115], ["N", 0.1639, 0.1658, 0.0143], ["N", 0.3273, 0.4992, 0.0159], ["N", 0.4935, 0.8312, 0.0124], ["N", 0.4932, 0.3277, 0.0125], ["N", 0.6573, 0.6629, 0.0137], ["N", 0.8285, 0.9994, 0.014], ["N", 0.6612, 0.165, 0.0132], ["N", 0.8213, 0.4976, 0.0133], ["N", 0.9931, 0.8337, 0.0129], ["N", 0.9937, 0.3367, 0.0142], ["Ga", 0.1659, 0.6668, 0.0534], ["Ga", 0.3327, 0.9989, 0.053], ["Ga", 0.1671, 0.166, 0.0546], ["Ga", 0.3335, 0.5008, 0.0553], ["Ga", 0.4991, 0.8333, 0.0533], ["Ga", 0.4998, 0.3323, 0.0534], ["Ga", 0.6659, 0.6664, 0.054], ["Ga", 0.8328, 1.0, 0.0542], ["Ga", 0.6658, 0.1668, 0.0536], ["Ga", 0.831, 0.4992, 0.0535], ["Ga", 0.9992, 0.8332, 0.0537], ["Ga", 0.9983, 0.3343, 0.0545], ["N", 0.0, 0.5, 0.0673], ["N", 0.1667, 0.8333, 0.0673], ["N", 0.0, 0.0, 0.0673], ["N", 0.1667, 0.3333, 0.0673], ["N", 0.3333, 0.6667, 0.0673], ["N", 0.3333, 0.1667, 0.0673], ["N", 0.5, 0.5, 0.0673], ["N", 0.6667, 0.8333, 0.0673], ["N", 0.5, 0.0, 0.0673], ["N", 0.6667, 0.3333, 0.0673], ["N", 0.8333, 0.6667, 0.0673], ["N", 0.8333, 0.1667, 0.0673], ["Ga", 0.0, 0.5, 0.1079], ["Ga", 0.1667, 0.8333, 0.1079], ["Ga", 0.0, 0.0, 0.1079], ["Ga", 0.1667, 0.3333, 0.1079], ["Ga", 0.3333, 0.6667, 0.1079], ["Ga", 0.3333, 0.1667, 0.1079], ["Ga", 0.5, 0.5, 0.1079], ["Ga", 0.6667, 0.8333, 0.1079], ["Ga", 0.5, 0.0, 0.1079], ["Ga", 0.6667, 0.3333, 0.1079], ["Ga", 0.8333, 0.6667, 0.1079], ["Ga", 0.8333, 0.1667, 0.1079], ["N", 0.1667, 0.6667, 0.1212], ["N", 0.3333, 1.0, 0.1212], ["N", 0.1667, 0.1667, 0.1212], ["N", 0.3333, 0.5, 0.1212], ["N", 0.5, 0.8333, 0.1212], ["N", 0.5, 0.3333, 0.1212], ["N", 0.6667, 0.6667, 0.1212], ["N", 0.8333, 1.0, 0.1212], ["N", 0.6667, 0.1667, 0.1212], ["N", 0.8333, 0.5, 0.1212], ["N", 0.0, 0.8333, 0.1212], ["N", 1.0, 0.3333, 0.1212], ["Ga", 0.1667, 0.6667, 0.1619], ["Ga", 0.3333, 1.0, 0.1619], ["Ga", 0.1667, 0.1667, 0.1619], ["Ga", 0.3333, 0.5, 0.1619], ["Ga", 0.5, 0.8333, 0.1619], ["Ga", 0.5, 0.3333, 0.1619], ["Ga", 0.6667, 0.6667, 0.1619], ["Ga", 0.8333, 1.0, 0.1619], ["Ga", 0.6667, 0.1667, 0.1619], ["Ga", 0.8333, 0.5, 0.1619], ["Ga", 0.0, 0.8333, 0.1619], ["Ga", 1.0, 0.3333, 0.1619], ["N", 0.0, 0.5, 0.1752], ["N", 0.1667, 0.8333, 0.1752], ["N", 0.0, 0.0, 0.1752], ["N", 0.1667, 0.3333, 0.1752], ["N", 0.3333, 0.6667, 0.1752], ["N", 0.3333, 0.1667, 0.1752], ["N", 0.5, 0.5, 0.1752], ["N", 0.6667, 0.8333, 0.1752], ["N", 0.5, 0.0, 0.1752], ["N", 0.6667, 0.3333, 0.1752], ["N", 0.8333, 0.6667, 0.1752], ["N", 0.8333, 0.1667, 0.1752], ["Ga", 0.0, 0.5, 0.2158], ["Ga", 0.1667, 0.8333, 0.2158], ["Ga", 0.0, 0.0, 0.2158], ["Ga", 0.1667, 0.3333, 0.2158], ["Ga", 0.3333, 0.6667, 0.2158], ["Ga", 0.3333, 0.1667, 0.2158], ["Ga", 0.5, 0.5, 0.2158], ["Ga", 0.6667, 0.8333, 0.2158], ["Ga", 0.5, 0.0, 0.2158], ["Ga", 0.6667, 0.3333, 0.2158], ["Ga", 0.8333, 0.6667, 0.2158], ["Ga", 0.8333, 0.1667, 0.2158], ["N", 0.1667, 0.6667, 0.2291], ["N", 0.3333, 1.0, 0.2291], ["N", 0.1667, 0.1667, 0.2291], ["N", 0.3333, 0.5, 0.2291], ["N", 0.5, 0.8333, 0.2291], ["N", 0.5, 0.3333, 0.2291], ["N", 0.6667, 0.6667, 0.2291], ["N", 0.8333, 1.0, 0.2291], ["N", 0.6667, 0.1667, 0.2291], ["N", 0.8333, 0.5, 0.2291], ["N", 0.0, 0.8333, 0.2291], ["N", 1.0, 0.3333, 0.2291], ["H", 0.3333, 1.0, 0.2503], ["H", 0.1667, 0.1667, 0.2503], ["H", 0.3333, 0.5, 0.2503], ["H", 0.5, 0.8333, 0.2503], ["H", 0.6667, 0.6667, 0.2503], ["H", 0.6667, 0.1667, 0.2503], ["H", 0.8333, 0.5, 0.2503], ["H", 0.0, 0.8333, 0.2503], ["H", 1.0, 0.3333, 0.2503], ["Ga", 0.6974, 0.9924, 0.8724], ["N", 0.6362, 0.6722, 0.8091], ["O", 0.4771, 0.9752, 0.8733], ["O", 0.4795, 0.4957, 0.6218], ["Si", 0.2666, 0.5089, 0.798], ["Ga", 0.3593, 0.8395, 0.6412], ["O", 0.0321, 0.9582, 0.9092], ["N", 0.3885, 0.8122, 0.6815], ["Ga", 0.2715, 0.6287, 0.6979], ["O", 0.9458, 0.6409, 0.9132], ["Ga", 0.0837, 0.8826, 0.8392], ["O", 0.957, 0.5245, 0.8631], ["Ga", 0.5068, 0.4947, 0.8356], ["O", 0.1336, 0.4131, 0.8705], ["O", 0.1903, 0.2545, 0.7219], ["O", 0.0407, 0.7094, 0.7561], ["O", 0.6571, 0.4614, 0.8291], ["O", 0.2075, 0.6683, 0.7288], ["O", 0.3562, 0.0366, 0.6657], ["N", 0.7266, 0.7453, 0.9091], ["Ga", 0.1628, 0.9727, 0.6492], ["Si", 0.3084, 0.4765, 0.9522], ["Ga", 0.5364, 0.3692, 0.8813], ["Ga", 0.8374, 0.5856, 0.8428], ["Si", 0.0525, 0.5817, 0.742], ["O", 0.3589, 0.5381, 0.7082], ["O", 0.7913, 0.0948, 0.618], ["N", 0.8502, 0.1759, 0.961], ["O", 0.1527, 0.3304, 0.9654], ["O", 0.5741, 0.2529, 0.7287], ["O", 0.2996, 0.6087, 0.9636], ["O", 0.5234, 0.0136, 0.9595], ["N", 0.8824, 0.0743, 0.8623], ["N", 0.2404, 0.0185, 0.8558], ["O", 0.8661, 0.6827, 0.6206], ["Si", 0.0132, 0.8144, 0.6925], ["O", 0.2662, 0.735, 0.8544], ["O", 0.0978, 0.8065, 0.9587], ["Ga", 0.5731, 0.8302, 0.6886], ["O", 0.4189, 0.7238, 0.8975], ["Si", 0.5931, 0.1403, 0.7471], ["O", 0.829, 0.7499, 0.7678], ["N", 0.36, 0.6623, 0.6266], ["N", 0.0537, 0.8929, 0.8002], ["N", 0.5965, 0.5209, 0.7167], ["O", 0.9528, 0.1715, 0.6603], ["Ga", 0.5905, 0.9029, 0.7471], ["N", 0.4922, 0.0116, 0.6234], ["N", 0.9016, 0.0384, 0.7945], ["Si", 0.9833, 0.5296, 0.6843], ["O", 0.1267, 0.5009, 0.8144], ["Ga", 0.8986, 0.7872, 0.8933], ["O", 0.4696, 0.9827, 0.734], ["O", 0.3684, 0.1821, 0.6197], ["N", 0.9568, 0.5125, 0.9613], ["O", 0.0451, 0.5352, 0.6212], ["O", 0.4211, 0.2867, 0.8473], ["Si", 0.8727, 0.4909, 0.8932], ["O", 0.6439, 0.2937, 0.9588], ["O", 0.8883, 0.7441, 0.7138], ["Si", 0.4568, 0.1246, 0.6399], ["N", 0.0557, 0.6987, 0.6765], ["Ga", 0.16, 0.9841, 0.9384], ["N", 0.5612, 0.8163, 0.8525], ["N", 0.4821, 0.507, 0.875], ["O", 0.3127, 0.1287, 0.9606], ["Si", 0.0664, 0.1654, 0.6408], ["O", 0.3674, 0.6732, 0.791], ["Si", 0.4164, 0.8079, 0.87], ["Ga", 0.8282, 0.3327, 0.947], ["Ga", 0.3304, 0.927, 0.7032], ["O", 0.303, 0.4493, 0.9206], ["O", 0.6091, 0.1591, 0.7803], ["Ga", 0.7004, 0.5496, 0.7942], ["O", 0.2278, 0.4007, 0.7718], ["N", 0.1893, 0.1532, 0.6598], ["O", 0.2066, 0.2203, 0.8784], ["Ga", 0.96, 0.1599, 0.8291], ["Si", 0.9694, 0.7421, 0.7817], ["N", 0.1349, 0.1581, 0.8243], ["Ga", 0.9502, 0.4493, 0.798], ["Si", 0.071, 0.0567, 0.7951], ["N", 0.1737, 0.3293, 0.6243], ["O", 0.3426, 0.4706, 0.8222], ["O", 0.3065, 0.979, 0.9205], ["O", 0.1139, 0.4967, 0.6747], ["Si", 0.2474, 0.2857, 0.7537], ["O", 0.8441, 0.4549, 0.6653], ["N", 0.1873, 0.8429, 0.6248], ["O", 0.4424, 0.4718, 0.9648], ["Si", 0.4767, 0.5159, 0.6941], ["Ga", 0.3605, 0.0383, 0.8845], ["Ga", 0.4693, 0.1374, 0.9405], ["O", 0.9449, 0.4962, 0.7164], ["N", 0.6652, 0.7794, 0.6214], ["Ga", 0.2849, 0.4185, 0.8843], ["Ga", 0.833, 0.8231, 0.6394], ["Ga", 0.3442, 0.3199, 0.6417], ["O", 0.4879, 0.2156, 0.9028], ["O", 0.0286, 0.2124, 0.9192], ["Ga", 0.5208, 0.757, 0.8136], ["N", 0.8204, 0.6794, 0.9594], ["O", 0.8746, 0.2605, 0.8098], ["Ga", 0.7771, 0.8468, 0.795], ["Ga", 0.1878, 0.1265, 0.699], ["O", 0.0205, 0.0514, 0.9626], ["O", 0.7321, 0.1907, 0.6637], ["O", 0.0128, 0.4577, 0.7634], ["O", 0.5397, 0.6501, 0.6689], ["Si", 0.956, 0.653, 0.9484], ["N", 0.1714, 0.9499, 0.7058], ["Si", 0.7309, 0.3203, 0.6485], ["N", 0.6328, 0.8056, 0.723], ["O", 0.1631, 0.1323, 0.7681], ["Ga", 0.6749, 0.995, 0.9449], ["O", 0.7305, 0.4817, 0.8816], ["O", 0.4173, 0.3794, 0.6756], ["N", 0.9746, 0.8838, 0.6647], ["O", 0.5693, 0.2784, 0.652], ["O", 0.7142, 0.9445, 0.6659], ["N", 0.6753, 0.8384, 0.9611], ["O", 0.6288, 0.9085, 0.7856], ["Ga", 0.7273, 0.7047, 0.7294], ["Ga", 0.7618, 0.1189, 0.7843], ["N", 0.9194, 0.7652, 0.8566], ["Si", 0.7879, 0.0936, 0.6512], ["O", 0.4111, 0.3304, 0.7537], ["Ga", 0.563, 0.6914, 0.8879], ["Ga", 0.0161, 0.1112, 0.8895], ["Ga", 0.136, 0.5518, 0.8526], ["Si", 0.7346, 0.7505, 0.9435], ["Si", 0.5647, 0.3909, 0.7396], ["Si", 0.2534, 0.1742, 0.8489], ["Si", 0.0099, 0.1879, 0.9511], ["Ga", 0.0193, 0.6819, 0.6373], ["O", 0.6819, 0.4562, 0.7632], ["O", 0.6927, 0.0177, 0.9087], ["O", 0.0032, 0.0305, 0.6189], ["N", 0.9024, 0.596, 0.8039], ["O", 0.726, 0.1052, 0.7437], ["O", 0.7609, 0.3429, 0.6158], ["Ga", 0.1746, 0.496, 0.6374], ["O", 0.8494, 0.3583, 0.9097], ["Si", 0.5146, 0.6517, 0.6344]]}, "definitions": "The barrier for holes is the channel's valence edge less the insulator's, and that for electrons is the insulator's conduction edge less the channel's. By our own rule, the glass's valence edge passes over one filled level for every 20 anions, which in oxides usually puts it 0.2 to 0.7 eV under the highest, and with nitrogen can put it further. Its conduction edge passes over up to as many empty levels that are spread over fewer than ten atoms.", "run_times": ["r²SCAN and HSE06 on the channel's crystal (4 atoms): 11 s on 16 vCPUs (Intel Xeon).", "melt, quench and vibrations of the glass with PET-MAD, 6 runs (124 atoms): 1,960 to 2,865 s each on 4 vCPUs (AMD EPYC).", "r²SCAN relaxation of the glass in the DFT code, 6 runs (124 atoms): 191 to 854 s each on 16 vCPUs (AMD EPYC, Intel Xeon).", "levels of the glass in the DFT code, once with HSE06 and twice with dielectric-dependent PBE0, 6 runs (124 atoms): 602 to 802 s each on 16 vCPUs (Intel Xeon).", "melt and quench of the insulator on the channel with PET-MAD, 10 runs (312 atoms): 718 to 1,757 s each on 16 vCPUs (AMD EPYC, Intel Xeon).", "r²SCAN relaxation of the stack in the DFT code, 10 runs (402 atoms): 691 to 1,181 s each on 16 vCPUs (AMD EPYC, Intel Xeon)."]}